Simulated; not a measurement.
{"formula": "LaY2Ga6", "space_group": "P6/mmm", "property": "electric field gradients and quadrupole couplings", "method": {"name": "r²SCAN", "program": "dft", "known_error": "In our tests on 74 crystals, 83 quadrupole couplings of various elements lay typically 10% from the measured ones, and within 25% four times in five, though small ones can be far off."}, "notes": ["The gradients are for atoms at rest. Vzz is the tensor's principal value of largest size. A coupling is the size of eQVzz/h, for the isotope's tabulated quadrupole moment Q (Stone, IAEA, INDC(NDS)-0833, 2021)."], "caution": "Some of these results are doubtful; see the notes after them.", "structure": {"cell": {"a": 7.307, "c": 4.26}, "sites": [["La", "1a", 0, 0, 0], ["Y", "2c", "1/3", "2/3", 0], ["Ga", "6k", 0.3356, 0, 0.5]], "relaxed_in": "r²SCAN", "starting_structure": "a calculated one from the Alexandria database"}, "values": {"sites": {"La": {"Vzz_1e21_V_per_m2": 2.47, "asymmetry": 0.0, "isotope": "139La", "quadrupole_coupling_size_MHz": 12.3, "highest_NQR_line_MHz": 2.63}, "Y": {"Vzz_1e21_V_per_m2": 2.02, "asymmetry": 0.0}, "Ga": {"Vzz_1e21_V_per_m2": -1.44, "asymmetry": 0.11, "Vzz_axis": "at right angles to c (towards a neighbouring Ga)", "isotope": "69Ga", "quadrupole_coupling_size_MHz": 5.97, "highest_NQR_line_MHz": 2.99}}}, "ground_state": {"method": "r²SCAN", "program": "dft", "energy_above_hull_meV_per_atom": 11, "magnetic_order": "none"}, "notes_on_the_results": {"notes": ["Among the atoms of Ga, Vzz lies along 3 different directions.", "By Löwdin's projections, Ga's p orbital along the axis of Vzz holds 0.78 electrons, and the two across it 0.82 each on average. These counts move charge from anions to cations, so they compare only between sites with like neighbours, and to about 0.03 electron. In our tests an imbalance of under 0.2 electron followed the gradient poorly.", "At La and Y, a coarser mesh of k-points may change the gradient by up to a quarter, or by 0.04 × 10²¹ V/m² where it is small."]}, "run_times": {"this_property": ["r²SCAN single point with electric field gradients (9 atoms, 2,299 k-points): 15 s on 16 vCPUs (AMD EPYC).", "r²SCAN single point with electric field gradients (9 atoms, 1,215 k-points): 29 s on 4 vCPUs (AMD EPYC).", "r²SCAN single point (9 atoms, 588 k-points): 12 s on 4 vCPUs (AMD EPYC).", "Together these used 6.7 vCPU-minutes."]}}